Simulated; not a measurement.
{"formula": "KNaF2", "space_group": "R-3m", "property": "relaxed structure and formation energy", "method": {"name": "r²SCAN", "program": "dft", "known_error": "On oxides and halides in our tests, it missed measured formation enthalpies by 0.07 eV per atom and volumes by 1% on average. Its competing phases and elements may have used any of our builds. Put on one zero, their energies agreed within 0.13 meV per atom in nine of ten, but about one magnetic run in fifty ended in another state."}, "notes": ["A learned potential took the relaxation's first steps, and DFT finished it. No distortion of lower symmetry was looked for, except any that an order of spins or orbitals brings, so the crystal may be unstable against one.", "The hull is built from a list of measured and predicted phases of these elements, in the same method. Most of those were relaxed by a learned potential and then loosely by DFT, which in a few left the potential's cell as it was.", "The formation energy is relative to bcc K, bcc Na and F₂ molecules.", "Our list of phases has no other structure of this formula, so none was compared.", "The gap of a halide in r²SCAN is typically 25 to 35% too narrow, by our tests."], "structure": {"cell": {"a": 3.478, "c": 17.458}, "sites": [["K", "3a", 0, 0, 0], ["Na", "3b", 0, 0, 0.5], ["F", "6c", 0, 0, 0.2389]], "relaxed_in": "r²SCAN", "before_relaxation": {"source": "a calculated one from the Alexandria database", "space_group": "R-3m", "cell": {"a": 3.559, "c": 17.659}, "sites": [["K", "3a", 0, 0, 0], ["Na", "3b", 0, 0, 0.5], ["F", "6c", 0, 0, 0.2397]]}}, "values": {"formation_energy_eV_per_atom": -2.902, "energy_above_hull_meV_per_atom": 38, "cohesive_energy_eV_per_atom": 3.82, "band_gap_eV": 6.98, "gap_is_direct": true, "least_direct_gap_eV": 6.98, "density_g_per_cm3": 2.73, "volume_Å3_per_atom": 15.24, "magnetic_order": "none", "dimensions_of_bonding": 3, "is_polar": false, "nearest_neighbours_Å": {"Na–F": 2.37, "K–F": 2.6}, "neighbours": {"K": "6 F at 2.60 Å [KF₆ octahedron, angles 84 to 96°]", "Na": "6 F at 2.37 Å [NaF₆ octahedron, angles 86 to 94°]", "F": "3 Na at 2.37 Å and 3 K at 2.60 Å"}, "shortest_distances_of_other_pairs_Å": {"K–K": 3.48, "Na–Na": 3.48, "K–Na": 3.54}, "lowest_mixture_of_other_formulas": [{"formula": "KF", "space_group": "Fm-3m", "share_of_atoms": 0.5, "formation_energy_eV_per_atom": -2.929, "structure_is_from": "the Materials Project"}, {"formula": "NaF", "space_group": "Fm-3m", "share_of_atoms": 0.5, "formation_energy_eV_per_atom": -2.951, "structure_is_from": "the Materials Project"}], "energy_above_that_mixture_meV_per_atom": 38}, "notes_on_the_results": {"notes": ["Through its 6 F, Na shares edges with 6 Na. That count leaves out K.", "The relaxed crystal is itself among the listed phases, one from Alexandria.", "No moments survive from a start with parallel spins.", "The band gap is direct, at Γ."]}, "run_times": {"relaxation_and_ground_state": ["The learned potential PET-MAD, first guess at the structure, which DFT may not use (4 atoms): 15 s on 4 vCPUs (AMD EPYC).", "r²SCAN single point, 2 runs (4 atoms): 6 s (196 k-points, spin-polarised) and 6 s (784 k-points) on 4 vCPUs (Intel Xeon).", "r²SCAN relaxation (4 atoms, 196 k-points, 5 steps): 7 s on 4 vCPUs (Intel Xeon).", "r²SCAN single point with band energies, 2 runs (4 atoms, 196 k-points): 4 s (bands at 3 k-points) and 7 s (bands at 98 k-points) on 4 vCPUs (Intel Xeon).", "Together these used 3.0 vCPU-minutes."]}}